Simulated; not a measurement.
{"pair": "V–Ta", "atomic_numbers": [23, 73], "series": ["Short-range repulsion between V and another atom", "Short-range repulsion between Ta and another atom"], "about": "The energy of two neutral atoms as they're pushed together, over that of the separate atoms in the same method. It sets how an ion scatters and slows in plasma etching, sputtering and implantation. Each value is that of the lowest electronic state found with the nuclei at rest. A real collision can be too fast to stay in that state, and can eject electrons, and in a solid the neighbours change the last few eV.", "method": "All-electron calculations in PySCF, spin-unrestricted, with scalar relativity (spin-free X2C), Gaussian nuclei, density fitting and no spin–orbit coupling. The basis is Dyall's uncontracted all-electron triple-zeta one, to which we added even-tempered diffuse functions, and d and f functions in its gaps. It has no counterpoise correction. Of the functionals, r²SCAN is the main one, and only ωB97M-V has a term for dispersion.", "search": "At each distance r²SCAN searched the spins and the numbers of filled σ, π, δ and φ orbitals, in the like double-zeta basis, with real orbitals and the symmetry C2v. It moved one electron at a time, tried the neighbouring distances' configurations and orbitals, and tried opposite spins on the two atoms. The other methods ranked up to twelve of its configurations within 2 eV of its lowest, in that basis. Its own lowest few and each of theirs were then run in the triple-zeta basis, where each method gives its lowest. They all start from r²SCAN's orbitals, so they can miss a state that it puts higher or lacks, as where Hartree–Fock would part the two spins further, or slide into another of the same symmetry. No solution's stability was tested, so one may be a saddle point, and too high. For each free atom, up to eight within 2 eV were run in every method. A d-block atom was also run from every high-spin filling of its s and d orbitals, and of their hybrids. Under about 100 eV, Hartree–Fock then made a like search of its own for the pair, and gives the lower of its two results. MP2 and CCSD(T) weren't run on that search's states.", "correlated_methods": "CCSD(T) is unrestricted MP2 in the triple-zeta basis, plus the difference between CCSD(T) and MP2 in the double-zeta one, without its highest empty orbitals. For the pair it's the lowest over the configurations that are lowest in r²SCAN, ωB97M-V or MP2. A run with an amplitude over 0.6 has broken down, and isn't counted, for the pair or for an atom. CCSD(T) also needs the same Hartree–Fock determinant in both bases. So under 100 eV it isn't given where a jump in the difference between their MP2 correlation energies suggests otherwise, as at about 0.2% of points. MP2 and CCSD(T) correlate the outer 36 of the 96 electrons, and are given only at distances where a gap still lies between those and the rest. In MP2 tests of four heavy pairs that freeze shallow shells, that raised the repulsion by up to 4% at 20 to 110 eV, and by up to 16% at a few eV.", "formulas": "ZBL, Kr–C and Molière aren't calculations of this pair. They're the general screened Coulomb formulas that simulators of sputtering and implantation use, with the last two on Firsov's screening length, as in SDTrimSP's manual (Mutzke et al., report IPP 2019-02).", "numerical_checks": "A sample of 89 pairs was searched again, about twice as widely. Atoms with open d shells are the hardest to search, and there is one such atom in 39 of those pairs, and two in 14. Of the sample's 1845 distances, the second search was over 0.05 eV lower at 5 (at worst by 0.08 eV, for Mg–La at 2.2 Å, or 4% of its energy of 2.11 eV), and the first at 4 (at worst by 0.12 eV, for Br–Zr at 2 Å, or 7.1% of its energy of -1.67 eV). At 24 test geometries of 12 pairs, a much finer grid, exact integrals on the same density, and dropping fewer nearly dependent functions each moved r²SCAN's repulsion by at most 0.004 eV, and at most 0.7%.", "lab_check": "This sort of pair hasn't been checked against measurements, which we have only for pairs of noble gases. Pairs of noble gases missed our check against 26 curves of 14 pairs, which were fitted to the scattering of fast beams between 1954 and 1974, and mostly come from one review (Leonas, Sov. Phys. Usp. 15, 266 (1973)). At the middles of those curves, from 0.4 to 78 eV, r²SCAN's closest approach is off by a mean 5.4% (the mark was 5%, the signed mean is +3.7% and the worst 13%), CCSD(T)'s by 5.4% and the ZBL formula's by 9.7%. In its changes between pairs, of a mean 0.61 Å, r²SCAN is off by 21% (the mark was a third), with the right sign in 219 of the 222 over 0.1 Å.", "doubts": ["CCSD(T) puts the free V atom's configuration that is lowest in r²SCAN 0.4 eV over another. So the two methods' curves end in unlike atoms, and r²SCAN's last few eV are less sure, as are the formulas' errors against them.", "All the methods lack spin–orbit coupling, which is strong in Ta. In rough tests of six pairs with W, Pt, Pb or Bi (smeared r²SCAN without spin, in the double-zeta basis), it raised the repulsion by 8 to 48% at 2 to 5 eV, and moved it by up to 5% near 35 eV, and by at most 0.6% over 200 eV. So the last few eV are probably too low, and the free atom's spin needn't be the real one's.", "Some of these results are doubtful; see the notes after them."], "free_atoms_in_r²SCAN": {"V": {"spin": 5, "highest_filled_level_eV": -2.8, "spin_in_other_methods": {"ωB97M-V": 3, "Hartree–Fock": 3, "MP2": 3, "CCSD(T)": 3}}, "Ta": {"spin": 3, "highest_filled_level_eV": -4.72}}, "energies_eV": [{"distance_Å": 0.3, "r²SCAN": 9355.1, "LDA": 9336.8, "PBE0": 9350.3, "ωB97M-V": 9354.7, "Hartree–Fock": 9355.7, "ZBL": 10234.7, "Kr–C": 9534.1, "Molière": 10162.2}, {"distance_Å": 0.35, "r²SCAN": 6228.5, "LDA": 6212.7, "PBE0": 6224.6, "ωB97M-V": 6228.1, "Hartree–Fock": 6229.9, "ZBL": 6854.1, "Kr–C": 6362.1, "Molière": 7099.1}, {"distance_Å": 0.4, "r²SCAN": 4237.4, "LDA": 4224.2, "PBE0": 4234.4, "ωB97M-V": 4237.1, "Hartree–Fock": 4239.0, "ZBL": 4751.0, "Kr–C": 4384.5, "Molière": 5113.2}, {"distance_Å": 0.45, "r²SCAN": 2945.0, "LDA": 2934.2, "PBE0": 2943.2, "ωB97M-V": 2945.2, "Hartree–Fock": 2948.1, "ZBL": 3385.2, "Kr–C": 3101.3, "Molière": 3763.7}, {"distance_Å": 0.5, "r²SCAN": 2100.2, "LDA": 2090.8, "PBE0": 2099.0, "ωB97M-V": 2100.6, "Hartree–Fock": 2104.3, "ZBL": 2466.7, "Kr–C": 2241.5, "Molière": 2814.9}, {"distance_Å": 0.6, "r²SCAN": 1136.8, "LDA": 1129.3, "PBE0": 1136.5, "ωB97M-V": 1137.8, "Hartree–Fock": 1143.3, "ZBL": 1380.1, "Kr–C": 1233.1, "Molière": 1628.7}, {"distance_Å": 0.7, "r²SCAN": 637.5, "LDA": 631.1, "PBE0": 637.8, "ωB97M-V": 639.0, "Hartree–Fock": 646.7, "ZBL": 813.8, "Kr–C": 715.3, "Molière": 972.3}, {"distance_Å": 0.8, "r²SCAN": 359.9, "LDA": 354.6, "PBE0": 360.5, "ωB97M-V": 361.5, "Hartree–Fock": 369.9, "ZBL": 498.9, "Kr–C": 431.3, "Molière": 593.1}, {"distance_Å": 0.9, "r²SCAN": 206.5, "LDA": 202.0, "PBE0": 207.2, "ωB97M-V": 208.0, "Hartree–Fock": 216.2, "ZBL": 315.4, "Kr–C": 267.5, "Molière": 367.7}, {"distance_Å": 1.0, "r²SCAN": 120.6, "LDA": 116.5, "PBE0": 121.2, "ωB97M-V": 121.9, "Hartree–Fock": 130.2, "ZBL": 204.5, "Kr–C": 169.5, "Molière": 230.8}, {"distance_Å": 1.1, "r²SCAN": 70.62, "LDA": 66.83, "PBE0": 71.21, "ωB97M-V": 71.86, "Hartree–Fock": 80.31, "MP2": 65.74, "CCSD(T)": 71.15, "ZBL": 135.6, "Kr–C": 109.1, "Molière": 146.4}, {"distance_Å": 1.2, "r²SCAN": 40.61, "LDA": 36.94, "PBE0": 41.16, "ωB97M-V": 41.78, "Hartree–Fock": 50.36, "MP2": 35.31, "CCSD(T)": 40.96, "ZBL": 91.63, "Kr–C": 71.11, "Molière": 93.59}, {"distance_Å": 1.3, "r²SCAN": 22.34, "LDA": 18.79, "PBE0": 22.89, "ωB97M-V": 23.5, "Hartree–Fock": 31.8, "MP2": 16.54, "CCSD(T)": 22.51, "ZBL": 63.05, "Kr–C": 46.78, "Molière": 60.26}, {"distance_Å": 1.4, "r²SCAN": 11.43, "LDA": 7.984, "PBE0": 12.02, "ωB97M-V": 12.62, "Hartree–Fock": 20.34, "MP2": 5.062, "CCSD(T)": 11.47, "ZBL": 44.09, "Kr–C": 31.02, "Molière": 39.03}, {"distance_Å": 1.5, "r²SCAN": 4.699, "LDA": 1.717, "PBE0": 5.389, "ωB97M-V": 6.103, "Hartree–Fock": 13.46, "MP2": -1.782, "CCSD(T)": 5.04, "ZBL": 31.3, "Kr–C": 20.69, "Molière": 25.41}, {"distance_Å": 1.6, "r²SCAN": 0.923, "LDA": -1.971, "PBE0": 1.707, "ωB97M-V": 2.464, "Hartree–Fock": 9.219, "MP2": -5.665, "CCSD(T)": 1.237, "ZBL": 22.52, "Kr–C": 13.87, "Molière": 16.62}, {"distance_Å": 1.8, "r²SCAN": -2.171, "LDA": -4.99, "PBE0": -1.36, "ωB97M-V": -0.565, "Hartree–Fock": 4.681, "MP2": -5.3, "CCSD(T)": -1.605, "ZBL": 12.08, "Kr–C": 6.317, "Molière": 7.188}, {"distance_Å": 2.0, "r²SCAN": -2.652, "LDA": -5.324, "PBE0": -1.869, "ωB97M-V": -1.099, "Hartree–Fock": 2.657, "MP2": -0.803, "CCSD(T)": -1.961, "ZBL": 6.738, "Kr–C": 2.915, "Molière": 3.148}], "closest_approach": {"about": "The turning point of a head-on collision with that energy in the centre-of-mass frame, by interpolating each method's energies.", "values": [{"energy_eV": 1, "distance_Å": {"r²SCAN": 1.597, "LDA": 1.516, "PBE0": 1.629, "ωB97M-V": 1.663, "MP2": 1.453, "CCSD(T)": 1.61, "ZBL": 2.725, "Kr–C": 2.281, "Molière": 2.282}, "formulas'_errors_in_%_of_r²SCAN's_distance": {"ZBL": 70.7, "Kr–C": 42.8, "Molière": 42.9}, "of_the_methods_but_Hartree–Fock": {"spread_in_%_of_r²SCAN's_distance": 13.2, "against_ZBL": "all stop the atoms closer together"}}, {"energy_eV": 3, "distance_Å": {"r²SCAN": 1.537, "LDA": 1.475, "PBE0": 1.557, "ωB97M-V": 1.581, "Hartree–Fock": 1.954, "MP2": 1.425, "CCSD(T)": 1.545, "ZBL": 2.296, "Kr–C": 1.992, "Molière": 2.012}, "formulas'_errors_in_%_of_r²SCAN's_distance": {"ZBL": 49.3, "Kr–C": 29.6, "Molière": 30.8}, "of_the_methods_but_Hartree–Fock": {"spread_in_%_of_r²SCAN's_distance": 10.1, "against_ZBL": "all stop the atoms closer together"}}, {"energy_eV": 10, "distance_Å": {"r²SCAN": 1.417, "LDA": 1.377, "PBE0": 1.425, "ωB97M-V": 1.434, "Hartree–Fock": 1.578, "MP2": 1.351, "CCSD(T)": 1.419, "ZBL": 1.863, "Kr–C": 1.683, "Molière": 1.721}, "formulas'_errors_in_%_of_r²SCAN's_distance": {"ZBL": 31.5, "Kr–C": 18.7, "Molière": 21.4}, "of_the_methods_but_Hartree–Fock": {"spread_in_%_of_r²SCAN's_distance": 5.9, "against_ZBL": "all stop the atoms closer together"}}, {"energy_eV": 30, "distance_Å": {"r²SCAN": 1.252, "LDA": 1.233, "PBE0": 1.255, "ωB97M-V": 1.258, "Hartree–Fock": 1.313, "MP2": 1.224, "CCSD(T)": 1.253, "ZBL": 1.513, "Kr–C": 1.408, "Molière": 1.461}, "formulas'_errors_in_%_of_r²SCAN's_distance": {"ZBL": 20.8, "Kr–C": 12.5, "Molière": 16.7}, "of_the_methods_but_Hartree–Fock": {"spread_in_%_of_r²SCAN's_distance": 2.8, "against_ZBL": "all stop the atoms closer together"}}, {"energy_eV": 100, "distance_Å": {"r²SCAN": 1.035, "LDA": 1.028, "PBE0": 1.036, "ωB97M-V": 1.038, "Hartree–Fock": 1.054, "ZBL": 1.177, "Kr–C": 1.12, "Molière": 1.185}, "formulas'_errors_in_%_of_r²SCAN's_distance": {"ZBL": 13.7, "Kr–C": 8.2, "Molière": 14.5}, "of_the_methods_but_Hartree–Fock": {"spread_in_%_of_r²SCAN's_distance": 0.9, "against_ZBL": "all stop the atoms closer together"}}, {"energy_eV": 300, "distance_Å": {"r²SCAN": 0.832, "LDA": 0.829, "PBE0": 0.833, "ωB97M-V": 0.833, "Hartree–Fock": 0.838, "ZBL": 0.911, "Kr–C": 0.876, "Molière": 0.943}, "formulas'_errors_in_%_of_r²SCAN's_distance": {"ZBL": 9.5, "Kr–C": 5.2, "Molière": 13.3}, "of_the_methods_but_Hartree–Fock": {"spread_in_%_of_r²SCAN's_distance": 0.5, "against_ZBL": "all stop the atoms closer together"}}, {"energy_eV": 1000, "distance_Å": {"r²SCAN": 0.622, "LDA": 0.621, "PBE0": 0.622, "ωB97M-V": 0.622, "Hartree–Fock": 0.623, "ZBL": 0.66, "Kr–C": 0.637, "Molière": 0.694}, "formulas'_errors_in_%_of_r²SCAN's_distance": {"ZBL": 6.1, "Kr–C": 2.5, "Molière": 11.7}, "of_the_methods_but_Hartree–Fock": {"spread_in_%_of_r²SCAN's_distance": 0.2, "against_ZBL": "all stop the atoms closer together"}}, {"energy_eV": 3000, "distance_Å": {"r²SCAN": 0.4474, "LDA": 0.4468, "PBE0": 0.4473, "ωB97M-V": 0.4474, "Hartree–Fock": 0.4475, "ZBL": 0.4687, "Kr–C": 0.455, "Molière": 0.4888}, "formulas'_errors_in_%_of_r²SCAN's_distance": {"ZBL": 4.8, "Kr–C": 1.7, "Molière": 9.3}, "of_the_methods_but_Hartree–Fock": {"spread_in_%_of_r²SCAN's_distance": 0.1, "against_ZBL": "all stop the atoms closer together"}}]}, "momentum_transfer_cross_section": {"about": "The classical scattering integral of 1 − cos θ over the impact area, at that energy in the centre-of-mass frame, by our own quadrature. A calculated curve counts only where it's positive, so the pair's attraction is left out. The nuclear stopping is the energy that the moving atom loses to one at rest, integrated over the impact area, and so is that area times half its loss in a head-on collision. It's for the elements' mean masses, and leaves out electronic stopping.", "values": [{"energy_eV": 100, "area_Å²": {"r²SCAN": 3.83, "LDA": 3.77, "PBE0": 3.84, "ωB97M-V": 3.84, "ZBL": 5.06, "Kr–C": 4.53, "Molière": 5.01}, "formulas'_errors_in_%_of_r²SCAN's_area": {"ZBL": 32.0, "Kr–C": 18.4, "Molière": 30.7}, "nuclear_stopping": {"V on Ta": {"energy_in_the_laboratory_eV": 128, "eV_Å²": {"r²SCAN": 168.0, "ZBL": 222.0}}, "Ta on V": {"energy_in_the_laboratory_eV": 455, "eV_Å²": {"r²SCAN": 598.0, "ZBL": 789.0}}}}, {"energy_eV": 300, "area_Å²": {"r²SCAN": 2.54, "LDA": 2.52, "PBE0": 2.54, "ωB97M-V": 2.54, "ZBL": 3.1, "Kr–C": 2.85, "Molière": 3.27}, "formulas'_errors_in_%_of_r²SCAN's_area": {"ZBL": 22.1, "Kr–C": 12.4, "Molière": 28.7}, "nuclear_stopping": {"V on Ta": {"energy_in_the_laboratory_eV": 384, "eV_Å²": {"r²SCAN": 335.0, "ZBL": 409.0}}, "Ta on V": {"energy_in_the_laboratory_eV": 1366, "eV_Å²": {"r²SCAN": 1190.0, "ZBL": 1450.0}}}}, {"energy_eV": 1000, "area_Å²": {"r²SCAN": 1.48, "LDA": 1.47, "PBE0": 1.48, "ωB97M-V": 1.48, "ZBL": 1.69, "Kr–C": 1.57, "Molière": 1.86}, "formulas'_errors_in_%_of_r²SCAN's_area": {"ZBL": 14.1, "Kr–C": 6.3, "Molière": 25.7}, "nuclear_stopping": {"V on Ta": {"energy_in_the_laboratory_eV": 1282, "eV_Å²": {"r²SCAN": 649.0, "ZBL": 741.0}}, "Ta on V": {"energy_in_the_laboratory_eV": 4552, "eV_Å²": {"r²SCAN": 2310.0, "ZBL": 2630.0}}}}, {"energy_eV": 3000, "area_Å²": {"r²SCAN": 0.801, "LDA": 0.799, "PBE0": 0.801, "ωB97M-V": 0.801, "ZBL": 0.887, "Kr–C": 0.833, "Molière": 0.981}, "formulas'_errors_in_%_of_r²SCAN's_area": {"ZBL": 10.7, "Kr–C": 3.9, "Molière": 22.4}, "nuclear_stopping": {"V on Ta": {"energy_in_the_laboratory_eV": 3845, "eV_Å²": {"r²SCAN": 1060.0, "ZBL": 1170.0}}, "Ta on V": {"energy_in_the_laboratory_eV": 13656, "eV_Å²": {"r²SCAN": 3750.0, "ZBL": 4150.0}}}}]}, "electronic_states": {"about": "In r²SCAN. The screening is the energy as a share of the bare nuclei's repulsion. The spin is the excess of electrons with one spin over those with the other, or 2S. Where S² is well over S(S + 1), the determinant mixes several spin states, and its spin needn't be the true ground state's. Other methods' spins are given where their lowest configuration's differs. A dipole is positive if the second atom's end is. The next configuration's energy is over the lowest's, and is given only where one that was run lies within 1 eV. It has to differ in its numbers of σ, π, δ or φ electrons, or of doubly filled orbitals.", "values": [{"distance_Å": 0.3, "screening": 0.116, "electrons": "35 σ, 41 π, 16 δ, 4 φ", "spin": 2, "S²": 2.02, "highest_filled_level_eV": -4.5, "dipole_D": -0.12, "next_configuration_eV": 0.77, "starts_tried": 16}, {"distance_Å": 0.35, "screening": 0.0902, "electrons": "35 σ, 41 π, 16 δ, 4 φ", "spin": 2, "S²": 2.02, "highest_filled_level_eV": -4.23, "dipole_D": 1.3, "spin_in_other_methods": {"LDA": 0, "PBE0": 0, "ωB97M-V": 0, "Hartree–Fock": 0}, "next_configuration_eV": 0.01, "starts_tried": 13}, {"distance_Å": 0.4, "screening": 0.0701, "electrons": "36 σ, 40 π, 16 δ, 4 φ", "spin": 0, "S²": 0.0, "highest_filled_level_eV": -5.31, "dipole_D": 1.53, "next_configuration_eV": 0.93, "starts_tried": 11}, {"distance_Å": 0.45, "screening": 0.0548, "electrons": "36 σ, 40 π, 16 δ, 4 φ", "spin": 0, "S²": 0.0, "highest_filled_level_eV": -5.12, "dipole_D": -1.42, "starts_tried": 11}, {"distance_Å": 0.5, "screening": 0.0434, "electrons": "36 σ, 40 π, 16 δ, 4 φ", "spin": 0, "S²": 0.0, "highest_filled_level_eV": -4.66, "dipole_D": -3.41, "starts_tried": 8}, {"distance_Å": 0.6, "screening": 0.0282, "electrons": "36 σ, 40 π, 16 δ, 4 φ", "spin": 0, "S²": 0.0, "highest_filled_level_eV": -4.27, "dipole_D": -3.9, "starts_tried": 6}, {"distance_Å": 0.7, "screening": 0.0185, "electrons": "36 σ, 40 π, 16 δ, 4 φ", "spin": 0, "S²": 0.0, "highest_filled_level_eV": -4.77, "dipole_D": -2.1, "starts_tried": 5}, {"distance_Å": 0.8, "screening": 0.0119, "electrons": "36 σ, 40 π, 16 δ, 4 φ", "spin": 0, "S²": 0.0, "highest_filled_level_eV": -5.86, "dipole_D": -0.68, "starts_tried": 5}, {"distance_Å": 0.9, "screening": 0.00769, "electrons": "36 σ, 40 π, 16 δ, 4 φ", "spin": 0, "S²": 0.0, "highest_filled_level_eV": -5.23, "dipole_D": -0.23, "starts_tried": 5}, {"distance_Å": 1.0, "screening": 0.00499, "electrons": "36 σ, 40 π, 16 δ, 4 φ", "spin": 0, "S²": 0.0, "highest_filled_level_eV": -4.88, "dipole_D": -0.13, "starts_tried": 6}, {"distance_Å": 1.1, "screening": 0.00321, "electrons": "36 σ, 40 π, 16 δ, 4 φ", "spin": 0, "S²": 0.0, "highest_filled_level_eV": -4.53, "dipole_D": -0.15, "starts_tried": 10}, {"distance_Å": 1.2, "screening": 0.00202, "electrons": "36 σ, 40 π, 16 δ, 4 φ", "spin": 0, "S²": 0.0, "highest_filled_level_eV": -3.56, "dipole_D": -0.2, "starts_tried": 27}, {"distance_Å": 1.3, "screening": 0.0012, "electrons": "36 σ, 40 π, 16 δ, 4 φ", "spin": 0, "S²": 0.0, "highest_filled_level_eV": -2.93, "dipole_D": -0.23, "spin_in_other_methods": {"Hartree–Fock": 2}, "next_configuration_eV": 0.88, "starts_tried": 27}, {"distance_Å": 1.4, "screening": 0.000662, "electrons": "36 σ, 40 π, 16 δ, 4 φ", "spin": 0, "S²": 0.0, "highest_filled_level_eV": -2.56, "dipole_D": -0.25, "spin_in_other_methods": {"Hartree–Fock": 2}, "next_configuration_eV": 0.11, "starts_tried": 35}, {"distance_Å": 1.5, "screening": 0.000292, "electrons": "37 σ, 40 π, 15 δ, 4 φ", "spin": 2, "S²": 2.01, "highest_filled_level_eV": -3.58, "dipole_D": -2.17, "spin_in_other_methods": {"MP2": 0}, "next_configuration_eV": 0.53, "starts_tried": 32}, {"distance_Å": 1.6, "screening": 6.11e-05, "electrons": "37 σ, 40 π, 15 δ, 4 φ", "spin": 2, "S²": 2.01, "highest_filled_level_eV": -3.39, "dipole_D": -2.03, "spin_in_other_methods": {"Hartree–Fock": 0, "MP2": 0}, "next_configuration_eV": 0.48, "starts_tried": 35}, {"distance_Å": 1.8, "screening": -0.000162, "electrons": "38 σ, 40 π, 14 δ, 4 φ", "spin": 0, "S²": 1.14, "highest_filled_level_eV": -3.9, "dipole_D": -1.52, "spin_in_other_methods": {"LDA": 2, "PBE0": 2, "ωB97M-V": 2, "MP2": 2, "CCSD(T)": 2}, "next_configuration_eV": 0.31, "starts_tried": 32}, {"distance_Å": 2.0, "screening": -0.000219, "electrons": "38 σ, 40 π, 14 δ, 4 φ", "spin": 0, "S²": 1.37, "highest_filled_level_eV": -3.66, "dipole_D": -1.4, "spin_in_other_methods": {"LDA": 2, "MP2": 2}, "next_configuration_eV": 0.17, "starts_tried": 36}]}, "convergence_with_the_basis": [{"distance_Å": 0.45, "r²SCAN_eV": {"double_zeta": 2978.2, "triple_zeta": 2945.0, "quadruple_zeta": 2941.8}, "triple_over_quadruple_in_%": 0.1}, {"distance_Å": 0.8, "r²SCAN_eV": {"double_zeta": 369.2, "triple_zeta": 359.9, "quadruple_zeta": 358.7}, "triple_over_quadruple_in_%": 0.3}, {"distance_Å": 1.3, "r²SCAN_eV": {"double_zeta": 22.84, "triple_zeta": 22.34, "quadruple_zeta": 22.19}, "triple_over_quadruple_in_%": 0.7}, {"distance_Å": 1.5, "r²SCAN_eV": {"double_zeta": 4.819, "triple_zeta": 4.699, "quadruple_zeta": 4.631}, "triple_over_quadruple_in_%": 1.5}], "against_VASP": {"about": "How close VASP's PAW files can come. These are other runs than those above: r²SCAN without spin and with Fermi smearing of 0.3 eV, for the pair and its atoms, so that both codes treat spin and occupations alike. The values are free energies. VASP had its PBE-made files, a cubic box of 11 Å and the stated cutoff. Its error is against PySCF with all electrons, and includes those of its frozen cores, its overlapping spheres, its cutoff and its box, and that of PySCF's basis. The box's reached 3.5% in tests with Cs, at 3 eV. VASP's error is given as a percentage only where the all-electron repulsion is over 3 eV. A null is a run that didn't converge or finish, as VASP's may not where its spheres overlap far.", "values": [{"distance_Å": 1.0, "all_electrons_eV": 117.3, "VASP_eV": {"V and Ta at 400 eV": 23.34, "V_pv and Ta_pv at 400 eV": 157.2, "V_sv_GW and Ta_sv_GW at 900 eV": 131.7}, "error_in_%": {"V and Ta at 400 eV": -80.1, "V_pv and Ta_pv at 400 eV": 34.0, "V_sv_GW and Ta_sv_GW at 900 eV": 12.3}}, {"distance_Å": 1.1, "all_electrons_eV": 67.36, "VASP_eV": {"V and Ta at 400 eV": 9.915, "V_pv and Ta_pv at 400 eV": 94.51, "V_sv_GW and Ta_sv_GW at 900 eV": 76.55}, "error_in_%": {"V and Ta at 400 eV": -85.3, "V_pv and Ta_pv at 400 eV": 40.3, "V_sv_GW and Ta_sv_GW at 900 eV": 13.7}}, {"distance_Å": 1.2, "all_electrons_eV": 37.31, "VASP_eV": {"V and Ta at 400 eV": 1.479, "V_pv and Ta_pv at 400 eV": 53.17, "V_sv_GW and Ta_sv_GW at 900 eV": 42.07}, "error_in_%": {"V and Ta at 400 eV": -96.0, "V_pv and Ta_pv at 400 eV": 42.5, "V_sv_GW and Ta_sv_GW at 900 eV": 12.8}}, {"distance_Å": 1.3, "all_electrons_eV": 18.92, "VASP_eV": {"V and Ta at 400 eV": -3.508, "V_pv and Ta_pv at 400 eV": 27.33, "V_sv_GW and Ta_sv_GW at 900 eV": 21.07}, "error_in_%": {"V and Ta at 400 eV": -118.5, "V_pv and Ta_pv at 400 eV": 44.4, "V_sv_GW and Ta_sv_GW at 900 eV": 11.3}}, {"distance_Å": 1.4, "all_electrons_eV": 7.774, "VASP_eV": {"V and Ta at 400 eV": -6.181, "V_pv and Ta_pv at 400 eV": 11.97, "V_sv_GW and Ta_sv_GW at 900 eV": 8.692}, "error_in_%": {"V and Ta at 400 eV": -179.5, "V_pv and Ta_pv at 400 eV": 54.0, "V_sv_GW and Ta_sv_GW at 900 eV": 11.8}}, {"distance_Å": 1.5, "all_electrons_eV": 1.2, "VASP_eV": {"V and Ta at 400 eV": -7.382, "V_pv and Ta_pv at 400 eV": 3.276, "V_sv_GW and Ta_sv_GW at 900 eV": 1.628}}, {"distance_Å": 1.6, "all_electrons_eV": -2.532, "VASP_eV": {"V and Ta at 400 eV": -7.742, "V_pv and Ta_pv at 400 eV": -1.456, "V_sv_GW and Ta_sv_GW at 900 eV": -2.31}}, {"distance_Å": 1.8, "all_electrons_eV": -5.601, "VASP_eV": {"V and Ta at 400 eV": -7.461, "V_pv and Ta_pv at 400 eV": -5.254, "V_sv_GW and Ta_sv_GW at 900 eV": -5.555}}, {"distance_Å": 2.0, "all_electrons_eV": -5.996, "VASP_eV": {"V and Ta at 400 eV": -6.647, "V_pv and Ta_pv at 400 eV": -5.873, "V_sv_GW and Ta_sv_GW at 900 eV": -5.993}}, {"distance_Å": 2.2, "all_electrons_eV": -5.343, "VASP_eV": {"V and Ta at 400 eV": -5.561, "V_pv and Ta_pv at 400 eV": -5.279, "V_sv_GW and Ta_sv_GW at 900 eV": -5.334}}]}, "notes_on_the_results": {"doubts": ["At 1.5, 1.8, 2 Å a coupled-cluster amplitude is over 0.25, so one determinant describes the pair poorly, and MP2 and CCSD(T) are less sure there.", "At 1.2, 1.3, 1.4, 1.5, 1.6, 1.8 Å MP2 is over 1.5 eV and over 10% from CCSD(T), so its second order isn't enough there."]}, "run_times": ["a free atom's levels in PySCF, in r²SCAN and then Hartree–Fock, to choose its frozen core, 2 runs (1 atoms): 5 to 37 s each on 16 vCPUs (AMD EPYC).", "all-electron runs of a free atom in PySCF: a search of its configurations in r²SCAN, and then LDA, PBE0, ωB97M-V, Hartree–Fock, MP2 and CCSD(T), 2 runs (1 atoms): 110 to 388 s each on 16 vCPUs (AMD EPYC, Intel Xeon).", "all-electron runs of the pair at each distance in PySCF: a search of its configurations in r²SCAN, and then LDA, PBE0, ωB97M-V, Hartree–Fock, MP2 and CCSD(T) (2 atoms): 17,544 s on 32 vCPUs (Intel Xeon).", "a search of the pair's configurations, in all-electron Hartree–Fock in PySCF (2 atoms): 8,560 s on 16 vCPUs (AMD EPYC).", "all-electron runs of a free atom in PySCF, from each high-spin filling of its s and d orbitals: r²SCAN, LDA, PBE0, ωB97M-V, Hartree–Fock, MP2 and CCSD(T), 2 runs (1 atoms): 79 to 281 s each on 16 vCPUs (AMD EPYC, Intel Xeon).", "all-electron r²SCAN single points without spin in PySCF, of the pair and its atoms (2 atoms): 326 s on 16 vCPUs (AMD EPYC)."]}